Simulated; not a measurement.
{"formula": "SrLaPt2As2", "space_group": "P-3m1", "property": "orbital make-up of the electronic states", "method": {"name": "r²SCAN, with Löwdin's projections of the states", "program": "our DFT code", "known_error": "In our tests on 61 crystals, our DFT code and VASP agreed within 0.05 eV on a centre and 1 point on a share nine times in ten, but another choice of orbitals often changes a share by 10 to 60% of itself, and typically moves a centre by 0.1 eV, or by 0.3 for an early metal's d and 0.7 for a metal's p."}, "notes": ["Our DFT code projects the states on free atoms' orbitals, made orthogonal by Löwdin's method, and our own script averages over energy, so counts and shares are approximate.", "A shell's centre is the mean energy of the middle 80% of its filled states, over all its element's atoms, and its marks are the means around their 10% and 90% points. Its count includes its share of the bonds, so a formally empty shell has one too.", "Energies are from the Fermi level, and states are counted down to −12 eV, or −17 for La 5d, As 4s and As 4p. A shell may have gaps between its marks, so its centre is a mean and needn't be a level. Weight in a distant band can pull a mark far out, and the centre too.", "Densities of states are of both spins, and are converged to about 5%, except beside narrow peaks and in dips. Those at the Fermi level are averaged over about 0.1 eV, so beside a steep edge they take in its tail.", "The rest of the states lies in shells that aren't named, such as most elements' outer s, or in no orbital, as between the atoms. Most metals' empty p shells aren't projected on, so their neighbours' counts and shares take in part of that weight.", "The empty d shell of Sr is projected on for the shares, and not for the counts.", "The d shells of Sr and La are wide enough to take in part of the neighbours' states, so their weight in the filled states and at the Fermi level can be too high.", "The f shell of La is empty in the free atom, so its count is mixed in from other states, and its weight in the filled states and at the Fermi level depends much on the projection.", "These states are calculated without spin–orbit coupling, which would split Pt 5d."], "values": {"filled_shells": {"La 5d": {"electrons_per_atom": 1.9, "centre_eV": -2.91, "lower_mark_eV": null, "upper_mark_eV": -0.5}, "La 4f": {"electrons_per_atom": 0.2, "centre_eV": -1.85, "lower_mark_eV": -4.8, "upper_mark_eV": -0.3}, "Pt 5d": {"electrons_per_atom": 9.1, "centre_eV": -3.13, "lower_mark_eV": -4.9, "upper_mark_eV": -1.3}, "As 4s": {"electrons_per_atom": 1.6, "centre_eV": -11.26, "lower_mark_eV": -11.7, "upper_mark_eV": -6.5}, "As 4p": {"electrons_per_atom": 3.9, "centre_eV": -3.17, "lower_mark_eV": -5.6, "upper_mark_eV": -0.5}}, "states_at_the_fermi_level_per_eV_per_atom": 0.2, "mean_states_per_eV_per_atom_in_ranges_from_the_fermi_level": {"−1.5 to 0 eV": 0.68, "−0.3 to 0 eV": 0.33, "0 to 0.3 eV": 0.19, "0 to 1.5 eV": 0.29}, "shares_at_the_fermi_level_percent": {"As 4p": 34, "Pt 5d": 29, "La 5d": 13, "Sr 4d": 7, "La 4f": 3, "As 4s": 3, "the rest": 10}, "states_at_the_fermi_level_per_eV_per_atom_of_its_element": {"Sr 4d": 0.091, "La 5d": 0.16, "La 4f": 0.042, "Pt 5d": 0.18, "As 4s": 0.019, "As 4p": 0.21}}, "structure": {"cell": {"a": 4.32, "c": 8.593}, "sites": [["Sr", "1a", 0, 0, 0], ["La", "1b", 0, 0, 0.5], ["Pt", "2d", "1/3", "2/3", 0.2592], ["As", "2d", "1/3", "2/3", 0.7429]], "relaxed_in": "r²SCAN", "starting_structure": "a calculated one from the Alexandria database"}, "ground_state": {"method": "r²SCAN", "program": "our DFT code", "energy_above_hull_meV_per_atom": 0, "magnetic_order": "none"}, "notes_on_the_results": {"notes": ["Part of La 5d lies far down, among the s bands, which pull its lower mark down to −8.4 eV, so that isn't given as a value.", "Within 1.5 eV of the Fermi level the density of states, per eV and atom and averaged over about 0.1 eV, is highest (1.24) at −0.50 eV. It stays above half of that from −0.72 to −0.28 eV. Within 1.5 eV of the Fermi level it is lowest (0.18) at +0.40 eV."]}, "run_times": {"this_property": ["Our DFT code, r²SCAN single point with density of states, 2 runs (6 atoms, 400 k-points, 2,592-point k-mesh for the density of states): 15 s each on 16 vCPUs (AMD EPYC).", "Of these, the runs added for the analysis of the shells (methods run: r²SCAN) used 4.0 vCPU-minutes.", "Of these, the runs added for the analysis of the Fermi level (methods run: r²SCAN) used 4.0 vCPU-minutes.", "A calculation may also rest on runs that weren't added for it."]}}